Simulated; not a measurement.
{"formula": "Mg4Co5Te3O18", "space_group": "C2/c", "property": "refractive index and optical absorption", "method": {"name": "r²SCAN+U by independent particles, moved to HSE06's gap, without excitons, local fields, phonons or spin–orbit coupling", "program": "dft", "known_error": "We have no test on magnets, and in our tests on 54 other crystals with direct gaps over 1.2 eV, it missed the refractive index measured below the gap by 3% on average."}, "notes": ["In a magnet one shift for all transitions is crude, and those within an ion's own shell, which colour many such crystals, are missing. If p, d or f levels of Te form a band edge, spin–orbit coupling mixes them, which can brighten a weak or forbidden transition, though not one that parity forbids, and can shrink the spread between polarisations.", "The onsets share the error of HSE06's gap. In our tests on 44 magnetic insulators of 3d metals, HSE06 missed the measured gap, mostly an edge of absorption, by 0.7 eV on average, and was usually too wide.", "The remaining notes are on the crystal's structure and ground state.", "In our tests on oxides, the gap in r²SCAN with a U missed measured ones by 0.5 eV on average, and was about as often too wide as too narrow.", "r²SCAN+U can choose the wrong magnetic order, or give one to a crystal that really has none."], "caution": "The crystal's structure or ground state is in some doubt; see the notes after the results.", "structure": {"cell": {"a": 14.845, "b": 8.835, "c": 10.37, "beta": 94.3}, "sites": [["Mg", "8f", 0.0242, 0.3456, 0.0419], ["Mg", "8f", 0.2041, 0.137, 0.9268], ["Co", "4e", 0, 0.8122, 0.25], ["Co", "8f", 0.1399, 0.1489, 0.2676], ["Co", "8f", 0.1649, 0.2873, 0.5555], ["Te", "4a", 0, 0, 0], ["Te", "8f", 0.1618, 0.4957, 0.8021], ["O", "8f", 0.0703, 0.0123, 0.6616], ["O", "8f", 0.0735, 0.1623, 0.9388], ["O", "8f", 0.0716, 0.1641, 0.4345], ["O", "8f", 0.0772, 0.492, 0.433], ["O", "8f", 0.0953, 0.342, 0.703], ["O", "8f", 0.1058, 0.3477, 0.1963], ["O", "8f", 0.2258, 0.3406, 0.3919], ["O", "8f", 0.2352, 0.3494, 0.8988], ["O", "8f", 0.2487, 0.0272, 0.327]], "relaxed_in": "r²SCAN+U (U = 2.3 eV on Co)", "starting_structure": "a calculated one from the Materials Project"}, "values": {"refractive_index_at_long_wavelengths": 1.89, "electronic_permittivity": 3.59, "refractive_index_at_589_nm": 1.93, "refractive_index_at_589_nm_by_polarisation": {"perpendicular to the bc plane": 1.91, "along c": 1.94, "along b": 1.95}, "birefringence_at_long_wavelengths": 0.035, "birefringence_at_589_nm": 0.038, "abbe_number": 31, "onset_of_direct_absorption_at_1_per_μm_eV": 4.0, "onset_above_band_gap_eV": 0.83, "onset_of_direct_absorption_at_10_per_μm_eV": 4.72, "direct_absorption_at_589_nm_per_μm": 0, "efficiency_of_an_ideal_solar_cell_0.5_μm_thick_by_direct_absorption_percent": 0.5}, "ground_state": {"method": "r²SCAN+U", "program": "dft", "energy_above_hull_meV_per_atom": 16, "magnetic_order": "antiferromagnetic", "kind_of_order_is_decided_in_this_method": false}, "notes_on_the_results": {"notes": ["Every transition is moved up by 0.83 eV, which makes the least direct gap 3.17 eV, as in HSE06. That is also its band gap.", "The transition across r²SCAN+U's least direct gap, at Γ, is forbidden or nearly so: its Kane energy 2|p|²/m is under 0.01 eV. The first transition at that point whose mean Kane energy is 1 eV or more lies 1.81 eV higher.", "Direct absorption that is under 1 per μm, but can still matter in a thick piece, begins at the least direct gap of 3.17 eV.", "Some polarisation reaches 1 per μm at 3.97 eV, and at 4.08 eV all of them do, a spread of 0.11 eV. The first polarisation lies at 15° from a and the last at 17° from c, 90° apart.", "Up to 10 eV, the mean ε₂, smoothed by 0.1 eV, has a peak of 2.2 at 6.9 eV.", "Sunlight (AM1.5G) offers 1.1 mA/cm² above the band gap of 3.17 eV, of which a film 500 nm thick on a mirror, with no reflection at its front, absorbs 0.2. With only the radiative loss of a perfect absorber with that gap, a film's efficiency would be 0.5%.", "The remaining notes are on the crystal's structure and ground state.", "The magnetic order is undecided, since the lowest states are too close to rank with confidence.", "The gap depends on the order: in r²SCAN+U and on the same k-points, another state, with a net moment of 3.0 μB per formula unit, has a gap that is 0.07 eV narrower."]}, "run_times": {"this_property": ["HSE06 single point with band energies (60 atoms, 9 k-points, bands at 5 k-points, spin-polarised): 5.5 min on 32 vCPUs (Intel Xeon).", "r²SCAN+U single point with independent-particle optics (60 atoms, 72 k-points, 36-point k-mesh for the optics, 487 bands, k·p interpolation between the k-points, spin-polarised): 6.6 min on 16 vCPUs (AMD EPYC).", "r²SCAN+U single point with independent-particle optics (60 atoms, 72 k-points, 1 k-point for the optics, 130 empty bands, spin-polarised): 66 min on 16 vCPUs (Intel Xeon).", "Together these used 22 vCPU-hours."]}}